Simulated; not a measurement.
{"formula": "Zn4TeSe3", "space_group": "R3m", "property": "point defect", "of": {"defect": "interstitial H"}, "method": {"name": "HSE06 supercell at one k-point, with the atoms held where r²SCAN+rVV10 left them after a search in PBEsol, and corrected for its size", "program": "VASP 6.6.1, with our DFT code for the band gap and the permittivities, and pydefect 0.10.1 for the correction", "known_error": "Hydrogen's levels were 0.09 eV from measured ones on average in eight semiconductors."}, "notes": ["Charges from +1 to −1 were calculated, in a supercell of 56 atoms whose images lie 10.8 Å apart. There, at one mean-value k-point, away from Γ, VASP relaxed twelve defect structures with PBEsol, and then, with r²SCAN+rVV10, the best at each charge that the defect held. A relaxation stops, often at its first step in the second functional, once it is predicted to gain under 4 meV more in the first or 8 meV in the second, and that gain is counted. One that runs out of steps may have up to 50 meV left. The size correction (after Kumagai and Oba) uses a static permittivity of 9.6 to 9.8 by axis.", "Only its likeliest places were calculated, so a lower one may have been missed. Only the nearest neighbours are listed, so longer bonds may be left out.", "The remaining notes are on the crystal's structure and ground state.", "Without spin–orbit coupling, a narrow gap in r²SCAN+rVV10 of a compound of Sb, Te, Hg or Tl can be too wide as well as too narrow.", "With spin–orbit coupling a gap in r²SCAN+rVV10 is usually too narrow, so it needn't be nearer the real one than the gap without."], "values": {"host_band_gap_eV": 1.52, "stable_charges": [1, -1], "transition_levels": [{"charges": "+1/-1", "above_valence_band_eV": 0.9, "below_conduction_band_eV": 0.62}]}, "structure": {"cell": {"a": 4.07, "c": 39.843}, "sites": [["Zn", "3a", 0, 0, 0], ["Zn", "3a", 0, 0, 0.2418], ["Zn", "3a", 0, 0, 0.4943], ["Zn", "3a", 0, 0, 0.7469], ["Te", "3a", 0, 0, 0.3077], ["Se", "3a", 0, 0, 0.061], ["Se", "3a", 0, 0, 0.5557], ["Se", "3a", 0, 0, 0.8083]], "relaxed_in": "r²SCAN+rVV10", "starting_structure": "a calculated one from the Alexandria database"}, "ground_state": {"method": "r²SCAN+rVV10", "program": "our DFT code", "energy_above_hull_meV_per_atom": 23, "magnetic_order": "none"}, "notes_on_the_results": {"notes": ["VASP then ran HSE06 on three of the defect's structures and on the perfect cell, with the atoms held. Those are the states that were stable in r²SCAN or might become so, and the hybrid hasn't tested any other charge. The valence-band top is the perfect cell's highest level, moved by r²SCAN's step from its k-point to the true top, and the gap of 1.5 eV is HSE06's by our DFT code. These values leave out spin–orbit coupling, which narrows the ground state's gap by 0.27 eV.", "As the Fermi level rises through the gap, the defect's charge goes from +1 to −1. (+1/−1) lies 0.90 eV above the valence-band top and 0.62 eV below the conduction-band bottom. It takes more than one electron at once (negative U), and there the charge 0 lies 0.52 eV higher.", "Counting from the valence-band top, the study from r²SCAN+rVV10's energies, in the same gap, has (+1/−1) at 0.75 eV.", "At a charge of +1, it has 1 Te at 1.71 Å and 1 Zn at 1.88 Å. At a charge of −1, it has 2 Zn at 1.70 to 1.72 Å, and 2 Zn atoms have moved 0.7 Å towards it."]}, "run_times": {"this_property": ["Our DFT code, r²SCAN single point, 2 runs (8 atoms): 8 s (64 k-points) and 9 s (256 k-points) on 4 vCPUs.", "Our DFT code, r²SCAN single point with band energies, 3 runs (8 atoms): from 7 s (64 k-points, bands at 3 k-points) to 22 s (64 k-points, bands at 48 k-points) on 4 vCPUs, summing to 36 s.", "Our DFT code, HSE06 single point (8 atoms, 100 k-points): 50 s on 16 vCPUs (AMD EPYC).", "Our DFT code, r²SCAN DFPT Γ-point phonons, permittivity and Born charges with their ground state (8 atoms, 128 k-points, 432-point k-mesh for the density and further k-points of its own for the field's response): 63 s on 16 vCPUs (AMD EPYC).", "pydefect, finite-size charge corrections, 18 runs: 1 to 4 s each on 4 vCPUs (AMD EPYC), summing to 50 s.", "Its runs, timed or not, include those on the perfect crystal, and the semilocal search for the defect's structures."]}}